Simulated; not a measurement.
{"fragment": "SiF2CH3", "formula": "SiCH3F2", "face": "hexagonal MoSi₂(10-11)", "about": "Part of a network of reactions for the thermal atomic layer deposition of MoSi2 on itself. The slab was cut from the crystal at rev-vdW-DF2's lattice (a = 4.612, c = 6.600 Å), and is 6.8 Å thick, with its lowest 45% of atoms held and Si outermost. In rev-vdW-DF2 it had the lowest surface energy, by only 0.7%, of 24 endings of 6 low-index faces that aren't polar, each in its smallest cell, at chemical potentials midway between those of the film's equilibria with its two neighbouring solids. In rev-vdW-DF2's tests of this slab with Cl, CO and an adatom, a finer k-mesh than the energies' moved an energy of adsorption by up to 0.02 eV (1.5%), a wider cell (where the site was the same) by 0.02 eV (1.3%), and more held layers by 0.03 eV (2.0%), where the percentages are of those energies' mean size. The solid MoSi2 of a cycle's reactions is the usual form, against which this one's static energy is +0.028 eV an atom in rev-vdW-DF2. The film is taken to be this form of the crystal, though it may grow in another, or be amorphous.", "method": "Plane-wave PAW DFT. rev-vdW-DF2 made the structures and vibrations, from starts that learned potentials proposed, and r²SCAN+rVV10, optB88-vdW and RPBE are single points on those structures. optB88-vdW is close kin to rev-vdW-DF2, so their agreement shows little, and RPBE has no dispersion, so it binds large fragments too weakly. A star marks what is adsorbed. Each fragment is alone in its cell on a clean face, where a film that grows is crowded and rough. Energies are electronic, with no zero-point energy unless they say so. The slab is Mo18Si42, with its lowest 27 atoms held, in a cell of 1.07 nm² by 25 Å, with a dipole correction. Its k-mesh is 2×2 shifted for structures and 3×3 for energies, which are extrapolated from a Gaussian smearing of 0.2 eV. Each energy had a search for lower electronic states. rev-vdW-DF2's also tested for a magnet, and the other methods have spin only where it found one. Free molecules and solids were relaxed in rev-vdW-DF2 too, in cells and meshes of their own, and each method has one cutoff for them and the slab. Atoms count as bonded within 1.22 times the sum of their covalent radii plus 0.1 Å, and hollows of different stacking aren't told apart. Wavenumbers are with the slab held still, so by the reduced mass the stretch of a bond to one of its atoms is too low, by up to about half where that atom is much the lighter.", "search": "The learned potential PET-MAD relaxed 112 starts, which were made by docking it at random sites. It then tried 64 changes to the lowest. Another learned potential relaxed 144 more starts. DFT relaxed 5 of the proposed structures.", "known_errors": ["Against 9 binding energies of H, O and small molecules on Ru, Rh and Ir, derived from measurements, the mean absolute error was 0.33 eV (29% of the mean size) in rev-vdW-DF2, 0.49 (43%) in r²SCAN+rVV10, 0.33 (29%) in optB88-vdW and 0.29 (25%) in RPBE. In rev-vdW-DF2, all of them were too strong. RPBE's error is mostly that of NH₃ and two alkanes, which it binds too weakly or not at all. In rev-vdW-DF2, 7 differences between them of over 0.2 eV (0.61 on average) were 25% off, and 100% had the right sign. So rev-vdW-DF2 missed our pass mark (0.2 eV and 25%, with differences under 50% off and 85% right in sign). Trends between faces are barely tested. No measured case had a halogen, a precursor or a large ligand, or was on Mo or a compound.", "A random 75 early fragments were searched again, about three times as hard and from another seed. In rev-vdW-DF2 that found a state over 0.1 eV lower (3% of a mean formation energy) in 6 of them, by at most 0.8 eV. The larger ones among them had had about 50 to 65 starts on PET-MAD, where later ones have 112."], "first_starts_that_became_something_else_on_PET-MAD": {"SiFCH3* + F*": 11, "SiCH3* + 2 F*": 1, "CH3* + SiF2*": 1}, "formation_energy_eV": {"reaction": "CH4(g) + SiH4(g) + 2 HF(g) → SiF2CH3* + 3.5 H2(g)", "rev-vdW-DF2": -2.87, "r²SCAN+rVV10": -3.09, "optB88-vdW": -3.0, "RPBE": -2.05, "range": "1.04 eV, 38% of their mean size (0.22 eV without RPBE)", "signs": "agree"}, "in_rev-vdW-DF2": {"bonded": "Si to 1 Si", "bonds_to_the_slab_Å": {"Si5–Si(s)": [2.38]}, "own_bonds_Å": {"C1–H2": 1.1, "C1–H3": 1.1, "C1–H4": 1.1, "C1–Si5": 1.85, "Si5–F6": 1.61, "Si5–F7": 1.61}, "bader_charge_e": 0.05, "bader_charges_e": {"C1": -0.76, "H2": 0.04, "H3": 0.03, "H4": 0.04, "Si5": 2.42, "F6": -0.86, "F7": -0.85}, "work_function_eV": {"clean": 5.07, "with_it": 5.02}, "largest_move_of_a_slab_atom_Å": 0.26, "wavenumbers_cm-1": "23 33 40 136 141 154 155 221 296 365 681 754 769 829 880 1241 1389 1394 2944 3023 3032", "poses_and_their_eV_above_it_on_the_structures_mesh": [["Si to 1 Si", 0.0], ["Si to 1 Mo", 0.04]], "structure_Å": "C1 0.00 0.00 2.97; H2 0.03 0.05 4.07; H3 -1.04 -0.19 2.65; H4 0.62 -0.85 2.63; Si5 0.61 1.60 2.26; F6 2.09 1.91 2.81; F7 -0.31 2.79 2.83; Si(s) 0.53 1.99 -0.08"}, "doubts": ["Some of these results are doubtful; see the notes after them."], "notes_on_the_results": {"doubts": ["In DFT 3 of its 5 starts didn't stay whole, and the lowest of those became SiFCH3* + F*, so this minimum may be a high and short-lived one, whose energy is no guide to how strongly the face binds it."]}, "run_times": ["a search for a fragment's poses with the learned potential PET-MAD (67 atoms): 493 s on 16 vCPUs (AMD EPYC).", "relaxations with a learned potential, and not DFT (67 atoms): 16 s on one shared H100.", "rev-vdW-DF2 relaxation of a slab, 6 runs (60 to 67 atoms): 35 to 313 s each on 16 vCPUs (AMD EPYC, Intel Xeon).", "rev-vdW-DF2 single point on a slab, with a search for lower electronic states, 4 runs (60 to 67 atoms): 21 to 239 s each on 16 vCPUs (AMD EPYC, Intel Xeon).", "r²SCAN+rVV10 single point on a slab, with a search for lower electronic states, 2 runs (60 to 67 atoms): 94 to 238 s each on 16 vCPUs (Intel Xeon).", "optB88-vdW single point on a slab, with a search for lower electronic states, 2 runs (60 to 67 atoms): 33 to 38 s each on 16 vCPUs (AMD EPYC, Intel Xeon).", "RPBE single point on a slab, with a search for lower electronic states, 2 runs (60 to 67 atoms): 33 to 65 s each on 16 vCPUs (Intel Xeon).", "rev-vdW-DF2 force constants of an adsorbate by finite differences in the DFT code, 2 runs (67 atoms): 301 to 448 s each on 16 vCPUs (Intel Xeon)."]}